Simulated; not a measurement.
{"formula": "Tl2SnTe5", "space_group": "I4/mcm", "property": "orbital make-up of the electronic states", "method": {"name": "r²SCAN+rVV10, with Löwdin's projections of the states", "program": "our DFT code", "known_error": "In our tests on 61 crystals, our DFT code and VASP agreed within 0.05 eV on a centre and 1 point on a share nine times in ten, but another choice of orbitals often changes a share by 10 to 60% of itself, and typically moves a centre by 0.1 eV, or by 0.3 for an early metal's d and 0.7 for a metal's p."}, "notes": ["Our DFT code projects the states on free atoms' orbitals, made orthogonal by Löwdin's method, and our own script averages over energy, so counts and shares are approximate.", "A shell's centre is the mean energy of the middle 80% of its filled states, over all its element's atoms, and its marks are the means around their 10% and 90% points. Its count includes its share of the bonds, so a formally empty shell has one too.", "Energies are from the Fermi level, and states are counted down to −17 eV. A shell may have gaps between its marks, so its centre is a mean and needn't be a level. Weight in a distant band can pull a mark far out, and the centre too.", "Densities of states are of both spins, and are converged to about 5%, except beside narrow peaks and in dips. Those at the Fermi level are averaged over about 0.1 eV, so beside a steep edge they take in its tail.", "The rest of the states lies in shells that aren't named, such as most elements' outer s, or in no orbital, as between the atoms.", "These states are calculated without spin–orbit coupling, which would split Sn 5p, Te 5p and Tl 6p."], "caution": "The crystal's structure or ground state is in some doubt; see the notes after the results.", "values": {"filled_shells": {"Tl 6s": {"electrons_per_atom": 1.9, "centre_eV": -5.32, "lower_mark_eV": -6.8, "upper_mark_eV": -1.7}, "Tl 6p": {"electrons_per_atom": 1.1, "centre_eV": null, "lower_mark_eV": null, "upper_mark_eV": -1.5}, "Sn 5s": {"electrons_per_atom": 1.4, "centre_eV": -8.26, "lower_mark_eV": -12.5, "upper_mark_eV": -5.7}, "Sn 5p": {"electrons_per_atom": 2.2, "centre_eV": null, "lower_mark_eV": null, "upper_mark_eV": -2.2}, "Te 5s": {"electrons_per_atom": 1.8, "centre_eV": -11.24, "lower_mark_eV": -13.0, "upper_mark_eV": -6.8}, "Te 5p": {"electrons_per_atom": 4.2, "centre_eV": -2.78, "lower_mark_eV": -6.0, "upper_mark_eV": -0.9}}, "states_at_the_fermi_level_per_eV_per_atom": 0.021, "mean_states_per_eV_per_atom_in_ranges_from_the_fermi_level": {"−1.5 to 0 eV": 0.46, "−0.3 to 0 eV": 0.065, "0 to 0.3 eV": 0.037, "0 to 1.5 eV": 0.3}, "shares_at_the_fermi_level_percent": {"Te 5p": 75, "Tl 6s": 7, "Sn 5s": 7, "Tl 6p": 6, "Te 5s": 2, "Sn 5p": 1, "the rest": 2}, "states_at_the_fermi_level_per_eV_per_atom_of_its_element": {"Tl 6s": 0.006, "Tl 6p": 0.005, "Sn 5s": 0.012, "Sn 5p": 0.001, "Te 5s": 0.001, "Te 5p": 0.026}}, "structure": {"cell": {"a": 8.376, "c": 15.229}, "sites": [["Tl", "4a", 0, 0, 0.25], ["Tl", "4c", 0, 0, 0], ["Sn", "4b", 0, 0.5, 0.25], ["Te", "4d", 0, 0.5, 0], ["Te", "16l", 0.185, 0.685, 0.1354]], "relaxed_in": "r²SCAN+rVV10", "starting_structure": "a calculated one from the Materials Project"}, "ground_state": {"method": "r²SCAN+rVV10", "program": "our DFT code", "energy_above_hull_meV_per_atom": 0, "magnetic_order": "none"}, "notes_on_the_results": {"notes": ["Part of Tl 6p lies far down, among the s bands, which pull its lower mark down to −12.0 eV, and can pull its centre too, which comes out at −4.52 eV, so neither is given as a value.", "Part of Sn 5p lies far down, among the s bands, which pull its lower mark down to −11.7 eV, and can pull its centre too, which comes out at −4.82 eV, so neither is given as a value.", "Within 1.5 eV of the Fermi level the density of states, per eV and atom and averaged over about 0.1 eV, is highest (0.88) at −1.00 eV. Within 1.5 eV of the Fermi level it is lowest (0.015) at +0.05 eV.", "The remaining notes are on the crystal's structure and ground state.", "The ground state's bands, in r²SCAN+rVV10, touch or overlap only slightly, and that functional can close a real gap."]}, "run_times": {"this_property": ["Our DFT code, r²SCAN+rVV10 single point with density of states (16 atoms, 4×4×4 k-mesh, 9×9×9 k-mesh for the density of states): 58 s on 16 vCPUs (Intel Xeon)."]}}